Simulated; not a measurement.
{"formula": "Tl2MnBr4Cl", "space_group": "P4/mmm", "property": "magnetic ground state among collinear orders", "method": {"name": "r²SCAN+U+rVV10 (U = 1.7 eV on Mn)", "program": "dft", "known_error": "On oxides and halides with a U in our tests, it told rightly whether a magnet has a net moment or is an antiferromagnet in 158 of 184, missed measured ordered moments by 0.3 μB on average, and gave an order to 10 of 11 that really have none. Its competing phases and elements may have used any of our builds. Put on one zero, their energies agreed within 0.13 meV per atom in nine of ten, but about one magnetic run in fifty ended in another state."}, "notes": ["The moments are spins alone, and a site's is that within a sphere whose radius is about 0.4 of its atom's shortest bond.", "The values with spin–orbit coupling rest on a further run, with no atom moved and the spins started along c. All the others leave it out.", "The polarisation is averaged over about 0.1 eV."], "caution": "Some of these results are doubtful; see the notes after them.", "values": {"magnetic_order": "ferromagnetic", "kind_of_order_is_decided_in_this_method": true, "net_moment_μB_per_formula_unit": 4.0, "magnetisation_T": 0.19, "site_moments_μB": {"Mn": 4.02, "Br": -0.07}, "spin_polarisation_at_fermi_level_percent": 100, "whole_band_gap_of_the_insulating_spin_eV": 3.25, "with_spin_orbit": {"sizes_of_spin_moments_μB": {"Mn": 4.02}, "net_spin_moment_μB_per_formula_unit": 4.01}, "without_it_on_the_same_k_points": {"sizes_of_spin_moments_μB": {"Mn": 4.02}, "net_spin_moment_μB_per_formula_unit": 4.0}, "list_of_orders": [{"order": "parallel spins", "energy_meV_per_magnetic_atom": 0}, {"order": "spins opposed in none of the Mn–Mn pairs at 4.84 Å and 1/4 at 7.17 Å", "energy_meV_per_magnetic_atom": 14.3}, {"order": "spins opposed in none of the Mn–Mn pairs at 4.84 Å and half at 7.17 Å", "energy_meV_per_magnetic_atom": 30}, {"order": "spins opposed in all of the Mn–Mn pairs at 4.84 Å and all at 7.17 Å", "energy_meV_per_magnetic_atom": 48}]}, "structure": {"cell": {"a": 7.182, "c": 4.828}, "sites": [["Tl", "2e", 0, 0.5, 0.5], ["Mn", "1a", 0, 0, 0], ["Br", "4j", 0.25, 0.25, 0], ["Cl", "1b", 0, 0, 0.5]], "relaxed_in": "r²SCAN+U+rVV10 (U = 1.7 eV on Mn)", "starting_structure": "a calculated one, made by putting other elements into a structure from the Materials Project or the Crystallography Open Database and relaxing it with the learned potential PET-OMat"}, "ground_state": {"method": "r²SCAN+U+rVV10", "program": "dft", "energy_above_hull_meV_per_atom": 77}, "notes_on_the_results": {"notes": ["By their coarse meshes of k-points, the list's energies can be several meV off.", "The pairs that Cl bridges at over 140° are Mn–Cl–Mn at 4.83 Å (180°).", "This is the lowest state found from seven collinear starts. The list's distances and energies, per Mn, are from rougher runs with fewer k-points, on the structure relaxed from parallel spins. With the two compared states relaxed and with the full k-points, the best other state of short period (spins opposed in all of the pairs at 4.84 Å and all at 7.17 Å) lies 22 meV per Mn higher. An order that turns over less often, as with two layers up and two down, or unevenly, as with one spin in four, lies closer to parallel spins, at +11.4 meV per Mn with the full k-points, but isn't counted as the best other state. The list leaves out further states, from +49 up.", "The best other state, which lay at +48 meV per Mn in the rougher runs, has relaxed into a structure that differs from the ground state's by a strain of up to 2.5%. A start with parallel spins that is relaxed from there reaches no clearly lower form.", "The Mn ions lie on a symmetry axis and, by a rough count from the net moment, may have their d level partly filled, and no run started from a Jahn–Teller distortion that alternates from ion to ion. So r²SCAN+U+rVV10 could have missed a gap that needs such a distortion, or an order of the orbitals or charges.", "The electrons with a U may settle in several states, and this is the lowest that a search found in this cell.", "It is a half-metal, with its gap in the minority spin.", "The crystal comes out as a metal with its U, which suits insulators: a U favours moments, and an order of charges or orbitals that would open a gap can be missed."]}}